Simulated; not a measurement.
{"material": "amorphous Zr₀.₆Zn₀.₄O₁.₆ on 4H-SiC", "family": "amorphous insulators on GaN and silicon carbide", "design": {"channel": "4H-SiC", "host": "Zr", "guest": "Zn", "share": 0.4, "nitrogen": 0}, "what": "one periodic stack of amorphous Zr₀.₆Zn₀.₄O₁.₆ and 4H-SiC(0001), with two interfaces", "formula": "Zn16Zr24C120H24O76Si120", "method": "Quenched from the melt with the learned potential PET-MAD, and partly relaxed in r²SCAN with the channel's inner planes held. The barriers use this stack's line-up, HSE06 edges for the channel, and dielectric-dependent PBE0 edges for the vibrating glass. The channel is two mirrored halves, whose backs are capped with hydrogen and face each other across a gap.", "check_against_measurements": {"summary": "Barriers for holes were compared with 18 photoemission values from three groups, mostly of simple oxides on GaN. A change of insulator within one group's values was 0.63 eV off, against 1.03 eV for predicting no change, but among the metal oxides alone it was hardly better than predicting no change. Barriers for electrons failed the same check (1.6 eV off, no better than no change), and oxynitrides, the interface's own dipole and the other properties are unchecked.", "properties": {"barrier for holes": {"bar": "missed, with an error in a change of 0.63 eV, where 0.5 was allowed and predicting no change gives 1.03", "least_change_taken_as_resolved": "0.65 eV"}}, "failed": {"barrier for electrons": "an error in a change of 1.63 eV, against a bar of 0.50 and 1.60 for predicting no change"}}, "known_limit": "Against 12 measured cases on GaN and SiC, ten of this method's conduction edges were within about 0.8 eV, as often high as low. MgO's was about 3 eV too low, and that of an oxide of Al and Ti 1.5 eV too high. So a change in the barrier for electrons between insulators was no better than predicting none.", "caveats": ["By our own rule, a cell is partly crystallised if its cations' strongest Bragg peak is over half a perfect crystal's. Glassy ones have 0.15 to 0.4 of it, and some lie between.", "The hybrid's gaps of these glasses can miss those of real films by about 2 eV either way. Silica's is 9.9 eV against a measured 8.9 (Afanas'ev and Stesmans, 2000), and MgO's barriers on GaN are 2.3 eV for holes and 0.1 for electrons, against a measured 1.2 and 2.8 (Supardan and colleagues, 2019)."], "quench_ps": 13.8, "partly_crystallised": false, "strongest_bragg_peak_of_the_cations": 0.296, "barriers_ev": {"electrons": 0.399, "holes": 1.751}, "r2scan_gap_at_one_k_point_ev": 2.699, "largest_force_left_ev_angstrom": 0.248, "structure_from_learned_potential": {"lattice_angstrom": [[9.228, 5.328, 0.0], [-9.228, 5.328, 0.0], [0.0, 0.0, 44.112]], "sites_fractional": [["Si", 0.9974, 0.5002, 0.6216], ["Si", 0.1632, 0.835, 0.6203], ["Si", 0.9987, 0.003, 0.6218], ["Si", 0.1667, 0.3363, 0.6221], ["Si", 0.3341, 0.67, 0.6199], ["Si", 0.3288, 0.1666, 0.6233], ["Si", 0.5, 0.5021, 0.6214], ["Si", 0.6679, 0.8362, 0.6213], ["Si", 0.4998, 0.0028, 0.622], ["Si", 0.6656, 0.334, 0.6221], ["Si", 0.8317, 0.6672, 0.6212], ["Si", 0.8341, 0.169, 0.6225], ["C", 0.1649, 0.6677, 0.6071], ["C", 0.3321, 0.0016, 0.6078], ["C", 0.1651, 0.1688, 0.6077], ["C", 0.3329, 0.5018, 0.6072], ["C", 0.5009, 0.8367, 0.6071], ["C", 0.4978, 0.3329, 0.6083], ["C", 0.6667, 0.6682, 0.607], ["C", 0.8337, 0.0024, 0.6073], ["C", 0.6664, 0.1682, 0.6077], ["C", 0.832, 0.5009, 0.6074], ["C", 0.9973, 0.8353, 0.6071], ["C", 0.0005, 0.3359, 0.6076], ["Si", 0.1661, 0.6666, 0.5641], ["Si", 0.3334, 0.0006, 0.5646], ["Si", 0.1663, 0.167, 0.5646], ["Si", 0.3331, 0.4999, 0.5643], ["Si", 0.5004, 0.8342, 0.5642], ["Si", 0.4994, 0.3329, 0.5649], ["Si", 0.6668, 0.6669, 0.5643], ["Si", 0.8335, 0.0005, 0.5645], ["Si", 0.6666, 0.1668, 0.5647], ["Si", 0.8329, 0.4999, 0.5644], ["Si", 0.9993, 0.8338, 0.5642], ["Si", 0.0001, 0.3337, 0.5646], ["C", 0.1667, 0.5, 0.55], ["C", 0.3333, 0.8333, 0.55], ["C", 0.1667, 1.0, 0.55], ["C", 0.3333, 0.3333, 0.55], ["C", 0.5, 0.6667, 0.55], ["C", 0.5, 0.1667, 0.55], ["C", 0.6667, 0.5, 0.55], ["C", 0.8333, 0.8333, 0.55], ["C", 0.6667, 1.0, 0.55], ["C", 0.8333, 0.3333, 0.55], ["C", 0.0, 0.6667, 0.55], ["C", 0.0, 0.1667, 0.55], ["Si", 0.1667, 0.5, 0.5071], ["Si", 0.3333, 0.8333, 0.5071], ["Si", 0.1667, 1.0, 0.5071], ["Si", 0.3333, 0.3333, 0.5071], ["Si", 0.5, 0.6667, 0.5071], ["Si", 0.5, 0.1667, 0.5071], ["Si", 0.6667, 0.5, 0.5071], ["Si", 0.8333, 0.8333, 0.5071], ["Si", 0.6667, 1.0, 0.5071], ["Si", 0.8333, 0.3333, 0.5071], ["Si", 0.0, 0.6667, 0.5071], ["Si", 0.0, 0.1667, 0.5071], ["C", 0.1667, 0.6667, 0.4928], ["C", 0.3333, 0.0, 0.4928], ["C", 0.1667, 0.1667, 0.4928], ["C", 0.3333, 0.5, 0.4928], ["C", 0.5, 0.8333, 0.4928], ["C", 0.5, 0.3333, 0.4928], ["C", 0.6667, 0.6667, 0.4928], ["C", 0.8333, 0.0, 0.4928], ["C", 0.6667, 0.1667, 0.4928], ["C", 0.8333, 0.5, 0.4928], ["C", 0.0, 0.8333, 0.4928], ["C", 0.0, 0.3333, 0.4928], ["Si", 0.1667, 0.6667, 0.45], ["Si", 0.3333, 0.0, 0.45], ["Si", 0.1667, 0.1667, 0.45], ["Si", 0.3333, 0.5, 0.45], ["Si", 0.5, 0.8333, 0.45], ["Si", 0.5, 0.3333, 0.45], ["Si", 0.6667, 0.6667, 0.45], ["Si", 0.8333, 0.0, 0.45], ["Si", 0.6667, 0.1667, 0.45], ["Si", 0.8333, 0.5, 0.45], ["Si", 0.0, 0.8333, 0.45], ["Si", 0.0, 0.3333, 0.45], ["C", 1.0, 0.5, 0.4359], ["C", 0.1667, 0.8333, 0.4359], ["C", 0.0, 0.0, 0.4359], ["C", 0.1667, 0.3333, 0.4359], ["C", 0.3333, 0.6667, 0.4359], ["C", 0.3333, 0.1667, 0.4359], ["C", 0.5, 0.5, 0.4359], ["C", 0.6667, 0.8333, 0.4359], ["C", 0.5, 1.0, 0.4359], ["C", 0.6667, 0.3333, 0.4359], ["C", 0.8333, 0.6667, 0.4359], ["C", 0.8333, 0.1667, 0.4359], ["Si", 1.0, 0.5, 0.3929], ["Si", 0.1667, 0.8333, 0.3929], ["Si", 0.0, 0.0, 0.3929], ["Si", 0.1667, 0.3333, 0.3929], ["Si", 0.3333, 0.6667, 0.3929], ["Si", 0.3333, 0.1667, 0.3929], ["Si", 0.5, 0.5, 0.3929], ["Si", 0.6667, 0.8333, 0.3929], ["Si", 0.5, 1.0, 0.3929], ["Si", 0.6667, 0.3333, 0.3929], ["Si", 0.8333, 0.6667, 0.3929], ["Si", 0.8333, 0.1667, 0.3929], ["C", 0.1667, 0.6667, 0.3786], ["C", 0.3333, 0.0, 0.3786], ["C", 0.1667, 0.1667, 0.3786], ["C", 0.3333, 0.5, 0.3786], ["C", 0.5, 0.8333, 0.3786], ["C", 0.5, 0.3333, 0.3786], ["C", 0.6667, 0.6667, 0.3786], ["C", 0.8333, 0.0, 0.3786], ["C", 0.6667, 0.1667, 0.3786], ["C", 0.8333, 0.5, 0.3786], ["C", 0.0, 0.8333, 0.3786], ["C", 0.0, 0.3333, 0.3786], ["H", 0.1667, 0.6667, 0.3544], ["H", 0.3333, 0.0, 0.3544], ["H", 0.1667, 0.1667, 0.3544], ["H", 0.3333, 0.5, 0.3544], ["H", 0.5, 0.8333, 0.3544], ["H", 0.5, 0.3333, 0.3544], ["H", 0.6667, 0.6667, 0.3544], ["H", 0.8333, 0.0, 0.3544], ["H", 0.6667, 0.1667, 0.3544], ["H", 0.8333, 0.5, 0.3544], ["H", 0.0, 0.8333, 0.3544], ["H", 0.0, 0.3333, 0.3544], ["Si", 0.002, 0.5032, 0.0014], ["Si", 0.17, 0.8419, 0.0024], ["Si", 0.9989, 0.0011, 0.9992], ["Si", 0.1691, 0.3368, 0.9995], ["Si", 0.3329, 0.6675, 0.0006], ["Si", 0.3376, 0.1721, 0.0004], ["Si", 0.5055, 0.5037, 0.9983], ["Si", 0.6633, 0.8369, 0.9984], ["Si", 0.5007, 0.002, 0.0014], ["Si", 0.6681, 0.3345, 0.999], ["Si", 0.8377, 0.6684, 0.9987], ["Si", 0.8381, 0.1695, 0.9984], ["C", 0.168, 0.6709, 0.0147], ["C", 0.3368, 0.0059, 0.0154], ["C", 0.1671, 0.1683, 0.0133], ["C", 0.3368, 0.5017, 0.0134], ["C", 0.499, 0.834, 0.0147], ["C", 0.5035, 0.3373, 0.014], ["C", 0.6705, 0.6713, 0.0122], ["C", 0.8328, 0.0012, 0.0131], ["C", 0.6706, 0.1691, 0.0133], ["C", 0.8335, 0.501, 0.014], ["C", 0.9994, 0.8357, 0.0144], ["C", 0.0023, 0.3356, 0.014], ["Si", 0.167, 0.6674, 0.0574], ["Si", 0.3341, 0.0013, 0.0577], ["Si", 0.1666, 0.1669, 0.0567], ["Si", 0.3342, 0.5, 0.0567], ["Si", 0.5, 0.8333, 0.0572], ["Si", 0.5008, 0.3342, 0.0568], ["Si", 0.6674, 0.6676, 0.0562], ["Si", 0.8331, 0.0001, 0.0565], ["Si", 0.6678, 0.1674, 0.0567], ["Si", 0.8328, 0.5, 0.057], ["Si", 0.9991, 0.8336, 0.0572], ["Si", 0.0001, 0.3332, 0.0569], ["C", 0.1667, 0.5, 0.0712], ["C", 0.3333, 0.8333, 0.0712], ["C", 0.1667, 1.0, 0.0712], ["C", 0.3333, 0.3333, 0.0712], ["C", 0.5, 0.6667, 0.0712], ["C", 0.5, 0.1667, 0.0712], ["C", 0.6667, 0.5, 0.0712], ["C", 0.8333, 0.8333, 0.0712], ["C", 0.6667, 1.0, 0.0712], ["C", 0.8333, 0.3333, 0.0712], ["C", 0.0, 0.6667, 0.0712], ["C", 0.0, 0.1667, 0.0712], ["Si", 0.1667, 0.5, 0.1142], ["Si", 0.3333, 0.8333, 0.1142], ["Si", 0.1667, 1.0, 0.1142], ["Si", 0.3333, 0.3333, 0.1142], ["Si", 0.5, 0.6667, 0.1142], ["Si", 0.5, 0.1667, 0.1142], ["Si", 0.6667, 0.5, 0.1142], ["Si", 0.8333, 0.8333, 0.1142], ["Si", 0.6667, 1.0, 0.1142], ["Si", 0.8333, 0.3333, 0.1142], ["Si", 0.0, 0.6667, 0.1142], ["Si", 0.0, 0.1667, 0.1142], ["C", 0.1667, 0.6667, 0.1285], ["C", 0.3333, 0.0, 0.1285], ["C", 0.1667, 0.1667, 0.1285], ["C", 0.3333, 0.5, 0.1285], ["C", 0.5, 0.8333, 0.1285], ["C", 0.5, 0.3333, 0.1285], ["C", 0.6667, 0.6667, 0.1285], ["C", 0.8333, 0.0, 0.1285], ["C", 0.6667, 0.1667, 0.1285], ["C", 0.8333, 0.5, 0.1285], ["C", 0.0, 0.8333, 0.1285], ["C", 0.0, 0.3333, 0.1285], ["Si", 0.1667, 0.6667, 0.1712], ["Si", 0.3333, 0.0, 0.1712], ["Si", 0.1667, 0.1667, 0.1712], ["Si", 0.3333, 0.5, 0.1712], ["Si", 0.5, 0.8333, 0.1712], ["Si", 0.5, 0.3333, 0.1712], ["Si", 0.6667, 0.6667, 0.1712], ["Si", 0.8333, 0.0, 0.1712], ["Si", 0.6667, 0.1667, 0.1712], ["Si", 0.8333, 0.5, 0.1712], ["Si", 0.0, 0.8333, 0.1712], ["Si", 0.0, 0.3333, 0.1712], ["C", 1.0, 0.5, 0.1854], ["C", 0.1667, 0.8333, 0.1854], ["C", 0.0, 0.0, 0.1854], ["C", 0.1667, 0.3333, 0.1854], ["C", 0.3333, 0.6667, 0.1854], ["C", 0.3333, 0.1667, 0.1854], ["C", 0.5, 0.5, 0.1854], ["C", 0.6667, 0.8333, 0.1854], ["C", 0.5, 1.0, 0.1854], ["C", 0.6667, 0.3333, 0.1854], ["C", 0.8333, 0.6667, 0.1854], ["C", 0.8333, 0.1667, 0.1854], ["Si", 1.0, 0.5, 0.2283], ["Si", 0.1667, 0.8333, 0.2283], ["Si", 0.0, 0.0, 0.2283], ["Si", 0.1667, 0.3333, 0.2283], ["Si", 0.3333, 0.6667, 0.2283], ["Si", 0.3333, 0.1667, 0.2283], ["Si", 0.5, 0.5, 0.2283], ["Si", 0.6667, 0.8333, 0.2283], ["Si", 0.5, 1.0, 0.2283], ["Si", 0.6667, 0.3333, 0.2283], ["Si", 0.8333, 0.6667, 0.2283], ["Si", 0.8333, 0.1667, 0.2283], ["C", 0.1667, 0.6667, 0.2426], ["C", 0.3333, 0.0, 0.2426], ["C", 0.1667, 0.1667, 0.2426], ["C", 0.3333, 0.5, 0.2426], ["C", 0.5, 0.8333, 0.2426], ["C", 0.5, 0.3333, 0.2426], ["C", 0.6667, 0.6667, 0.2426], ["C", 0.8333, 0.0, 0.2426], ["C", 0.6667, 0.1667, 0.2426], ["C", 0.8333, 0.5, 0.2426], ["C", 0.0, 0.8333, 0.2426], ["C", 0.0, 0.3333, 0.2426], ["H", 0.1667, 0.6667, 0.2669], ["H", 0.3333, 0.0, 0.2669], ["H", 0.1667, 0.1667, 0.2669], ["H", 0.3333, 0.5, 0.2669], ["H", 0.5, 0.8333, 0.2669], ["H", 0.5, 0.3333, 0.2669], ["H", 0.6667, 0.6667, 0.2669], ["H", 0.8333, 0.0, 0.2669], ["H", 0.6667, 0.1667, 0.2669], ["H", 0.8333, 0.5, 0.2669], ["H", 0.0, 0.8333, 0.2669], ["H", 0.0, 0.3333, 0.2669], ["O", 0.7414, 0.0158, 0.7709], ["O", 0.0314, 0.5371, 0.9081], ["Zr", 0.4063, 0.9533, 0.7471], ["O", 0.2659, 0.8151, 0.9148], ["Zr", 0.0072, 0.3553, 0.9316], ["O", 0.8183, 0.7813, 0.7158], ["O", 0.1488, 0.3563, 0.9021], ["Zn", 0.7918, 0.6389, 0.7508], ["O", 0.6762, 0.3403, 0.6593], ["O", 0.6423, 0.6725, 0.8506], ["Zr", 0.4472, 0.8285, 0.9347], ["O", 0.2922, 0.8639, 0.7085], ["O", 0.9731, 0.425, 0.8469], ["O", 0.2326, 0.5628, 0.7114], ["Zr", 0.8571, 0.9446, 0.8018], ["O", 0.7894, 0.9106, 0.8978], ["O", 0.797, 0.2682, 0.7874], ["O", 0.3966, 0.7621, 0.765], ["O", 0.1827, 0.3113, 0.8395], ["Zn", 0.3844, 0.0647, 0.6856], ["Zn", 0.6897, 0.2568, 0.8846], ["O", 0.4906, 0.7542, 0.8984], ["O", 0.8583, 0.2417, 0.8993], ["O", 0.8811, 0.6008, 0.8298], ["Zr", 0.6939, 0.8636, 0.7353], ["O", 0.0038, 0.1523, 0.7881], ["Zn", 0.6819, 0.4973, 0.9377], ["O", 0.3175, 0.1953, 0.7793], ["O", 0.5305, 0.694, 0.7114], ["Zr", 0.9932, 0.8432, 0.6892], ["O", 0.1677, 0.8573, 0.9655], ["Zr", 0.5467, 0.5849, 0.8078], ["O", 0.3397, 0.3357, 0.7096], ["O", 0.1544, 0.7962, 0.8532], ["Zr", 0.329, 0.9583, 0.8782], ["O", 0.486, 0.039, 0.7926], ["Zn", 0.6004, 0.505, 0.8747], ["O", 0.4323, 0.3891, 0.901], ["O", 0.174, 0.3397, 0.6596], ["Zr", 0.3645, 0.782, 0.812], ["O", 0.503, 0.5122, 0.6583], ["O", 0.972, 0.7556, 0.9008], ["O", 0.6474, 0.8499, 0.9614], ["Zr", 0.6362, 0.8496, 0.8661], ["O", 0.9942, 0.9987, 0.9614], ["Zn", 0.8236, 0.9845, 0.9385], ["O", 0.6937, 0.7321, 0.7746], ["O", 0.2262, 0.8922, 0.7739], ["Zr", 0.1225, 0.1946, 0.6953], ["O", 0.8579, 0.1751, 0.961], ["Zr", 0.9722, 0.6038, 0.8691], ["Zr", 0.997, 0.2508, 0.8644], ["Zn", 0.741, 0.1219, 0.6938], ["O", 0.061, 0.1089, 0.8792], ["O", 0.8205, 0.0733, 0.8426], ["O", 0.8481, 0.177, 0.6586], ["Zr", 0.1681, 0.6736, 0.6862], ["O", 0.6237, 0.8593, 0.8165], ["O", 0.1469, 0.8269, 0.6578], ["Zn", 0.5068, 0.8378, 0.681], ["O", 0.8286, 0.3083, 0.7185], ["O", 0.9281, 0.6187, 0.7743], ["Zr", 0.2783, 0.2429, 0.8722], ["O", 0.3116, 0.156, 0.6601], ["O", 0.5844, 0.9702, 0.7188], ["O", 0.5159, 0.5051, 0.961], ["O", 0.6405, 0.2316, 0.8393], ["O", 0.4539, 0.1518, 0.7289], ["Zn", 0.4988, 0.1627, 0.9405], ["O", 0.6697, 0.4782, 0.7212], ["Zn", 0.3574, 0.5061, 0.6857], ["O", 0.4718, 0.9174, 0.8498], ["Zr", 0.4707, 0.3438, 0.7424], ["O", 0.3311, 0.6685, 0.9632], ["O", 0.8316, 0.6693, 0.6591], ["O", 0.9527, 0.8836, 0.8331], ["O", 0.3321, 0.6754, 0.6576], ["O", 0.1099, 0.2981, 0.7315], ["Zn", 0.1681, 0.0388, 0.9408], ["O", 0.0014, 0.0005, 0.6598], ["Zn", 0.953, 0.9034, 0.8776], ["O", 0.6654, 0.8348, 0.6583], ["Zn", 0.1646, 0.0292, 0.7572], ["O", 0.527, 0.0809, 0.9034], ["O", 0.0664, 0.4295, 0.7733], ["Zr", 0.047, 0.6963, 0.936], ["O", 0.875, 0.0616, 0.7181], ["Zr", 0.2601, 0.5408, 0.7548], ["O", 0.6632, 0.3311, 0.9615], ["O", 0.262, 0.0759, 0.9031], ["Zn", 0.6605, 0.6665, 0.6813], ["Zn", 0.2061, 0.2811, 0.7978], ["O", 0.9868, 0.6541, 0.7068], ["O", 0.4937, 0.0001, 0.9643], ["Zr", 0.6726, 0.0877, 0.8134], ["Zr", 0.8102, 0.4502, 0.6931], ["O", 0.4692, 0.3942, 0.8379], ["O", 0.9963, 0.5091, 0.6594], ["O", 0.3293, 0.1104, 0.8459], ["O", 0.1691, 0.3455, 0.962], ["Zr", 0.4816, 0.239, 0.8134], ["O", 0.74, 0.4649, 0.8942], ["O", 0.3748, 0.6062, 0.8171], ["O", 0.3827, 0.4627, 0.7696], ["O", 0.3428, 0.1758, 0.9631], ["Zr", 0.9152, 0.2192, 0.7527], ["Zr", 0.0483, 0.7905, 0.8046], ["O", 0.4985, 0.0018, 0.6596], ["O", 0.9781, 0.8949, 0.7746], ["O", 0.5904, 0.4202, 0.7852], ["O", 0.1292, 0.0202, 0.7141], ["Zr", 0.9375, 0.4709, 0.8021], ["Zn", 0.3394, 0.4134, 0.9357], ["O", 0.8526, 0.6596, 0.9612], ["O", 0.1509, 0.6588, 0.8065], ["O", 0.0086, 0.5099, 0.9641]]}, "structure_after_r2scan": {"lattice_angstrom": [[9.228, 5.328, 0.0], [-9.228, 5.328, 0.0], [0.0, 0.0, 44.112]], "sites_fractional": [["Si", 0.9979, 0.4991, 0.622], ["Si", 0.1623, 0.8328, 0.6215], ["Si", 0.9994, 0.0013, 0.6218], ["Si", 0.1675, 0.3358, 0.6214], ["Si", 0.3324, 0.6674, 0.6205], ["Si", 0.3312, 0.166, 0.6226], ["Si", 0.4992, 0.5014, 0.6214], ["Si", 0.667, 0.8347, 0.6215], ["Si", 0.4997, 0.0011, 0.6217], ["Si", 0.6667, 0.3336, 0.6226], ["Si", 0.8317, 0.6672, 0.6208], ["Si", 0.8336, 0.1684, 0.6222], ["C", 0.1647, 0.6669, 0.6076], ["C", 0.3314, 0.9996, 0.6081], ["C", 0.1661, 0.1676, 0.6077], ["C", 0.3329, 0.5014, 0.607], ["C", 0.4996, 0.8344, 0.6073], ["C", 0.499, 0.3329, 0.6084], ["C", 0.666, 0.6674, 0.6069], ["C", 0.8335, 0.0012, 0.6077], ["C", 0.6658, 0.1674, 0.6076], ["C", 0.8326, 0.5003, 0.6076], ["C", 0.9985, 0.8346, 0.6071], ["C", 0.0005, 0.335, 0.6076], ["Si", 0.1661, 0.6665, 0.5644], ["Si", 0.3329, 0.9999, 0.5647], ["Si", 0.1664, 0.1667, 0.5646], ["Si", 0.3332, 0.5002, 0.5642], ["Si", 0.5001, 0.8336, 0.5644], ["Si", 0.4998, 0.3329, 0.5649], ["Si", 0.6666, 0.6668, 0.5643], ["Si", 0.8335, 0.0002, 0.5646], ["Si", 0.6664, 0.1668, 0.5647], ["Si", 0.833, 0.4996, 0.5645], ["Si", 0.9997, 0.8337, 0.5643], ["Si", 0.0001, 0.3337, 0.5646], ["C", 0.1667, 0.5, 0.55], ["C", 0.3333, 0.8333, 0.55], ["C", 0.1667, 1.0, 0.55], ["C", 0.3333, 0.3333, 0.55], ["C", 0.5, 0.6667, 0.55], ["C", 0.5, 0.1667, 0.55], ["C", 0.6667, 0.5, 0.55], ["C", 0.8333, 0.8333, 0.55], ["C", 0.6667, 1.0, 0.55], ["C", 0.8333, 0.3333, 0.55], ["C", 0.0, 0.6667, 0.55], ["C", 0.0, 0.1667, 0.55], ["Si", 0.1667, 0.5, 0.5071], ["Si", 0.3333, 0.8333, 0.5071], ["Si", 0.1667, 1.0, 0.5071], ["Si", 0.3333, 0.3333, 0.5071], ["Si", 0.5, 0.6667, 0.5071], ["Si", 0.5, 0.1667, 0.5071], ["Si", 0.6667, 0.5, 0.5071], ["Si", 0.8333, 0.8333, 0.5071], ["Si", 0.6667, 1.0, 0.5071], ["Si", 0.8333, 0.3333, 0.5071], ["Si", 0.0, 0.6667, 0.5071], ["Si", 0.0, 0.1667, 0.5071], ["C", 0.1667, 0.6667, 0.4928], ["C", 0.3333, 0.0, 0.4928], ["C", 0.1667, 0.1667, 0.4928], ["C", 0.3333, 0.5, 0.4928], ["C", 0.5, 0.8333, 0.4928], ["C", 0.5, 0.3333, 0.4928], ["C", 0.6667, 0.6667, 0.4928], ["C", 0.8333, 0.0, 0.4928], ["C", 0.6667, 0.1667, 0.4928], ["C", 0.8333, 0.5, 0.4928], ["C", 0.0, 0.8333, 0.4928], ["C", 0.0, 0.3333, 0.4928], ["Si", 0.1667, 0.6667, 0.45], ["Si", 0.3333, 0.0, 0.45], ["Si", 0.1667, 0.1667, 0.45], ["Si", 0.3333, 0.5, 0.45], ["Si", 0.5, 0.8333, 0.45], ["Si", 0.5, 0.3333, 0.45], ["Si", 0.6667, 0.6667, 0.45], ["Si", 0.8333, 0.0, 0.45], ["Si", 0.6667, 0.1667, 0.45], ["Si", 0.8333, 0.5, 0.45], ["Si", 0.0, 0.8333, 0.45], ["Si", 0.0, 0.3333, 0.45], ["C", 1.0, 0.5, 0.4359], ["C", 0.1667, 0.8333, 0.4359], ["C", 0.0, 0.0, 0.4359], ["C", 0.1667, 0.3333, 0.4359], ["C", 0.3333, 0.6667, 0.4359], ["C", 0.3333, 0.1667, 0.4359], ["C", 0.5, 0.5, 0.4359], ["C", 0.6667, 0.8333, 0.4359], ["C", 0.5, 1.0, 0.4359], ["C", 0.6667, 0.3333, 0.4359], ["C", 0.8333, 0.6667, 0.4359], ["C", 0.8333, 0.1667, 0.4359], ["Si", 1.0, 0.5, 0.3929], ["Si", 0.1667, 0.8333, 0.3929], ["Si", 0.0, 0.0, 0.3929], ["Si", 0.1667, 0.3333, 0.3929], ["Si", 0.3333, 0.6667, 0.3929], ["Si", 0.3333, 0.1667, 0.3929], ["Si", 0.5, 0.5, 0.3929], ["Si", 0.6667, 0.8333, 0.3929], ["Si", 0.5, 1.0, 0.3929], ["Si", 0.6667, 0.3333, 0.3929], ["Si", 0.8333, 0.6667, 0.3929], ["Si", 0.8333, 0.1667, 0.3929], ["C", 0.1667, 0.6667, 0.3786], ["C", 0.3333, 0.0, 0.3786], ["C", 0.1667, 0.1667, 0.3786], ["C", 0.3333, 0.5, 0.3786], ["C", 0.5, 0.8333, 0.3786], ["C", 0.5, 0.3333, 0.3786], ["C", 0.6667, 0.6667, 0.3786], ["C", 0.8333, 0.0, 0.3786], ["C", 0.6667, 0.1667, 0.3786], ["C", 0.8333, 0.5, 0.3786], ["C", 0.0, 0.8333, 0.3786], ["C", 0.0, 0.3333, 0.3786], ["H", 0.1667, 0.6667, 0.3544], ["H", 0.3333, 0.0, 0.3544], ["H", 0.1667, 0.1667, 0.3544], ["H", 0.3333, 0.5, 0.3544], ["H", 0.5, 0.8333, 0.3544], ["H", 0.5, 0.3333, 0.3544], ["H", 0.6667, 0.6667, 0.3544], ["H", 0.8333, 0.0, 0.3544], ["H", 0.6667, 0.1667, 0.3544], ["H", 0.8333, 0.5, 0.3544], ["H", 0.0, 0.8333, 0.3544], ["H", 0.0, 0.3333, 0.3544], ["Si", 0.998, 0.4974, 0.0013], ["Si", 0.1664, 0.834, 0.0001], ["Si", 0.9993, 0.9978, 0.9986], ["Si", 0.1665, 0.3333, 0.0001], ["Si", 0.3313, 0.6638, 0.0002], ["Si", 0.334, 0.1684, 0.0003], ["Si", 0.5008, 0.4989, 0.9988], ["Si", 0.6623, 0.8333, 0.9983], ["Si", 0.4968, 0.9964, 0.0009], ["Si", 0.6631, 0.3274, 0.9993], ["Si", 0.8334, 0.6631, 0.9984], ["Si", 0.8351, 0.1646, 0.9985], ["C", 0.1656, 0.6663, 0.014], ["C", 0.3319, 0.9999, 0.0143], ["C", 0.1648, 0.165, 0.0135], ["C", 0.3341, 0.4987, 0.0138], ["C", 0.4977, 0.8305, 0.0144], ["C", 0.5003, 0.3332, 0.0143], ["C", 0.6676, 0.6674, 0.0121], ["C", 0.8324, 0.9973, 0.0128], ["C", 0.6671, 0.1633, 0.0133], ["C", 0.8301, 0.4966, 0.0138], ["C", 0.9982, 0.8313, 0.0134], ["C", 0.9992, 0.3315, 0.0142], ["Si", 0.1667, 0.667, 0.057], ["Si", 0.3328, 1.0, 0.0571], ["Si", 0.1662, 0.1662, 0.0567], ["Si", 0.3337, 0.4997, 0.0568], ["Si", 0.4998, 0.8327, 0.0571], ["Si", 0.5001, 0.3334, 0.0569], ["Si", 0.6671, 0.667, 0.0561], ["Si", 0.8331, 0.9993, 0.0564], ["Si", 0.6671, 0.1662, 0.0566], ["Si", 0.8322, 0.4993, 0.0568], ["Si", 0.9993, 0.8329, 0.0566], ["Si", 0.9995, 0.3326, 0.057], ["C", 0.1667, 0.5, 0.0712], ["C", 0.3333, 0.8333, 0.0712], ["C", 0.1667, 1.0, 0.0712], ["C", 0.3333, 0.3333, 0.0712], ["C", 0.5, 0.6667, 0.0712], ["C", 0.5, 0.1667, 0.0712], ["C", 0.6667, 0.5, 0.0712], ["C", 0.8333, 0.8333, 0.0712], ["C", 0.6667, 1.0, 0.0712], ["C", 0.8333, 0.3333, 0.0712], ["C", 0.0, 0.6667, 0.0712], ["C", 0.0, 0.1667, 0.0712], ["Si", 0.1667, 0.5, 0.1142], ["Si", 0.3333, 0.8333, 0.1142], ["Si", 0.1667, 1.0, 0.1142], ["Si", 0.3333, 0.3333, 0.1142], ["Si", 0.5, 0.6667, 0.1142], ["Si", 0.5, 0.1667, 0.1142], ["Si", 0.6667, 0.5, 0.1142], ["Si", 0.8333, 0.8333, 0.1142], ["Si", 0.6667, 1.0, 0.1142], ["Si", 0.8333, 0.3333, 0.1142], ["Si", 0.0, 0.6667, 0.1142], ["Si", 0.0, 0.1667, 0.1142], ["C", 0.1667, 0.6667, 0.1285], ["C", 0.3333, 0.0, 0.1285], ["C", 0.1667, 0.1667, 0.1285], ["C", 0.3333, 0.5, 0.1285], ["C", 0.5, 0.8333, 0.1285], ["C", 0.5, 0.3333, 0.1285], ["C", 0.6667, 0.6667, 0.1285], ["C", 0.8333, 0.0, 0.1285], ["C", 0.6667, 0.1667, 0.1285], ["C", 0.8333, 0.5, 0.1285], ["C", 0.0, 0.8333, 0.1285], ["C", 0.0, 0.3333, 0.1285], ["Si", 0.1667, 0.6667, 0.1712], ["Si", 0.3333, 0.0, 0.1712], ["Si", 0.1667, 0.1667, 0.1712], ["Si", 0.3333, 0.5, 0.1712], ["Si", 0.5, 0.8333, 0.1712], ["Si", 0.5, 0.3333, 0.1712], ["Si", 0.6667, 0.6667, 0.1712], ["Si", 0.8333, 0.0, 0.1712], ["Si", 0.6667, 0.1667, 0.1712], ["Si", 0.8333, 0.5, 0.1712], ["Si", 0.0, 0.8333, 0.1712], ["Si", 0.0, 0.3333, 0.1712], ["C", 1.0, 0.5, 0.1854], ["C", 0.1667, 0.8333, 0.1854], ["C", 0.0, 0.0, 0.1854], ["C", 0.1667, 0.3333, 0.1854], ["C", 0.3333, 0.6667, 0.1854], ["C", 0.3333, 0.1667, 0.1854], ["C", 0.5, 0.5, 0.1854], ["C", 0.6667, 0.8333, 0.1854], ["C", 0.5, 1.0, 0.1854], ["C", 0.6667, 0.3333, 0.1854], ["C", 0.8333, 0.6667, 0.1854], ["C", 0.8333, 0.1667, 0.1854], ["Si", 1.0, 0.5, 0.2283], ["Si", 0.1667, 0.8333, 0.2283], ["Si", 0.0, 0.0, 0.2283], ["Si", 0.1667, 0.3333, 0.2283], ["Si", 0.3333, 0.6667, 0.2283], ["Si", 0.3333, 0.1667, 0.2283], ["Si", 0.5, 0.5, 0.2283], ["Si", 0.6667, 0.8333, 0.2283], ["Si", 0.5, 1.0, 0.2283], ["Si", 0.6667, 0.3333, 0.2283], ["Si", 0.8333, 0.6667, 0.2283], ["Si", 0.8333, 0.1667, 0.2283], ["C", 0.1667, 0.6667, 0.2426], ["C", 0.3333, 0.0, 0.2426], ["C", 0.1667, 0.1667, 0.2426], ["C", 0.3333, 0.5, 0.2426], ["C", 0.5, 0.8333, 0.2426], ["C", 0.5, 0.3333, 0.2426], ["C", 0.6667, 0.6667, 0.2426], ["C", 0.8333, 0.0, 0.2426], ["C", 0.6667, 0.1667, 0.2426], ["C", 0.8333, 0.5, 0.2426], ["C", 0.0, 0.8333, 0.2426], ["C", 0.0, 0.3333, 0.2426], ["H", 0.1667, 0.6667, 0.2669], ["H", 0.3333, 0.0, 0.2669], ["H", 0.1667, 0.1667, 0.2669], ["H", 0.3333, 0.5, 0.2669], ["H", 0.5, 0.8333, 0.2669], ["H", 0.5, 0.3333, 0.2669], ["H", 0.6667, 0.6667, 0.2669], ["H", 0.8333, 0.0, 0.2669], ["H", 0.6667, 0.1667, 0.2669], ["H", 0.8333, 0.5, 0.2669], ["H", 0.0, 0.8333, 0.2669], ["H", 0.0, 0.3333, 0.2669], ["O", 0.7584, 0.001, 0.774], ["O", 0.0295, 0.5191, 0.9089], ["Zr", 0.427, 0.9613, 0.7472], ["O", 0.2738, 0.787, 0.907], ["Zr", 0.0047, 0.341, 0.9328], ["O", 0.7973, 0.7523, 0.716], ["O", 0.1551, 0.3443, 0.9042], ["Zn", 0.8157, 0.6269, 0.7511], ["O", 0.677, 0.3386, 0.6599], ["O", 0.6715, 0.6624, 0.8513], ["Zr", 0.4545, 0.82, 0.9341], ["O", 0.3054, 0.8571, 0.7094], ["O", 0.0401, 0.4219, 0.8477], ["O", 0.2159, 0.5518, 0.7166], ["Zr", 0.8712, 0.9131, 0.7996], ["O", 0.8183, 0.9041, 0.8971], ["O", 0.8323, 0.2564, 0.7887], ["O", 0.4454, 0.7778, 0.7662], ["O", 0.198, 0.2793, 0.8396], ["Zn", 0.3921, 0.0597, 0.6857], ["Zn", 0.7076, 0.2493, 0.886], ["O", 0.5118, 0.7422, 0.8994], ["O", 0.8695, 0.2223, 0.8981], ["O", 0.9597, 0.5995, 0.8329], ["Zr", 0.6726, 0.8346, 0.7382], ["O", 0.0336, 0.1029, 0.7802], ["Zn", 0.6509, 0.4713, 0.9389], ["O", 0.339, 0.1959, 0.7797], ["O", 0.5128, 0.6803, 0.7112], ["Zr", 0.9786, 0.8324, 0.6902], ["O", 0.1573, 0.8334, 0.9622], ["Zr", 0.5587, 0.57, 0.8091], ["O", 0.3615, 0.3433, 0.7098], ["O", 0.2446, 0.7928, 0.8435], ["Zr", 0.3743, 0.9595, 0.8777], ["O", 0.5142, 0.0411, 0.7932], ["Zn", 0.6242, 0.4963, 0.8759], ["O", 0.4415, 0.389, 0.9016], ["O", 0.1804, 0.3396, 0.6588], ["Zr", 0.4032, 0.7838, 0.8138], ["O", 0.4986, 0.5105, 0.6582], ["O", 0.0033, 0.7408, 0.8929], ["O", 0.6494, 0.8458, 0.9609], ["Zr", 0.6568, 0.8345, 0.8674], ["O", 0.0006, 0.9949, 0.9606], ["Zn", 0.8285, 0.9706, 0.9382], ["O", 0.7026, 0.7124, 0.7762], ["O", 0.2445, 0.8985, 0.7726], ["Zr", 0.1662, 0.19, 0.6902], ["O", 0.8542, 0.1671, 0.9611], ["Zr", 0.0819, 0.62, 0.8678], ["Zr", 0.0201, 0.2271, 0.8668], ["Zn", 0.7568, 0.0973, 0.6938], ["O", 0.0939, 0.0923, 0.8826], ["O", 0.8575, 0.0592, 0.8398], ["O", 0.845, 0.1814, 0.6583], ["Zr", 0.1681, 0.6701, 0.6882], ["O", 0.6384, 0.8402, 0.8176], ["O", 0.1451, 0.8226, 0.6592], ["Zn", 0.5043, 0.8351, 0.6812], ["O", 0.8378, 0.2862, 0.7195], ["O", 0.9367, 0.5767, 0.776], ["Zr", 0.3092, 0.2333, 0.8724], ["O", 0.3192, 0.1562, 0.6601], ["O", 0.5883, 0.9641, 0.7195], ["O", 0.5053, 0.4982, 0.9615], ["O", 0.6706, 0.2299, 0.8398], ["O", 0.4624, 0.15, 0.728], ["Zn", 0.4905, 0.1482, 0.9394], ["O", 0.6851, 0.4589, 0.7237], ["Zn", 0.3524, 0.5061, 0.687], ["O", 0.5266, 0.9309, 0.8508], ["Zr", 0.4837, 0.3427, 0.7434], ["O", 0.3309, 0.6649, 0.9629], ["O", 0.832, 0.6737, 0.6583], ["O", 0.9895, 0.8697, 0.8294], ["O", 0.3268, 0.6685, 0.6586], ["O", 0.0956, 0.2564, 0.7233], ["Zn", 0.1737, 0.0293, 0.939], ["O", 0.0082, 0.0004, 0.6599], ["Zn", 0.974, 0.8886, 0.8737], ["O", 0.6641, 0.8327, 0.6587], ["Zn", 0.1599, 0.0268, 0.758], ["O", 0.5503, 0.0502, 0.9059], ["O", 0.1059, 0.3825, 0.7774], ["Zr", 0.0174, 0.6708, 0.9346], ["O", 0.8488, 0.0146, 0.7204], ["Zr", 0.2828, 0.5595, 0.7585], ["O", 0.6514, 0.315, 0.9622], ["O", 0.3118, 0.0783, 0.9061], ["Zn", 0.6562, 0.66, 0.6807], ["Zn", 0.2103, 0.2744, 0.7964], ["O", 0.982, 0.6452, 0.7075], ["O", 0.4839, 0.9868, 0.9638], ["Zr", 0.701, 0.0789, 0.8149], ["Zr", 0.8165, 0.427, 0.694], ["O", 0.4899, 0.3823, 0.8397], ["O", 0.9983, 0.5061, 0.6599], ["O", 0.3599, 0.1014, 0.8471], ["O", 0.1652, 0.3405, 0.9628], ["Zr", 0.5051, 0.2312, 0.8129], ["O", 0.7209, 0.4286, 0.9013], ["O", 0.3925, 0.599, 0.8214], ["O", 0.4075, 0.4742, 0.7696], ["O", 0.3364, 0.1718, 0.9631], ["Zr", 0.9276, 0.1903, 0.7505], ["Zr", 0.0721, 0.767, 0.7995], ["O", 0.4968, 0.9958, 0.6592], ["O", 0.9729, 0.8399, 0.7706], ["O", 0.6071, 0.4141, 0.7869], ["O", 0.1337, 0.0039, 0.7137], ["Zr", 0.9838, 0.4511, 0.8033], ["Zn", 0.3314, 0.3976, 0.9353], ["O", 0.8422, 0.6503, 0.9603], ["O", 0.1939, 0.6428, 0.7934], ["O", 0.9982, 0.4972, 0.9638]]}, "definitions": "The barrier for holes is the channel's valence edge less the insulator's, and that for electrons is the insulator's conduction edge less the channel's. By our own rule, the glass's valence edge passes over one filled level for every 20 anions, which in oxides usually puts it 0.2 to 0.7 eV under the highest, and with nitrogen can put it further. Its conduction edge passes over up to as many empty levels that are spread over fewer than ten atoms.", "run_times": ["r²SCAN and HSE06 on the channel's crystal (8 atoms): 8 s on 16 vCPUs (Intel Xeon).", "melt, quench and vibrations of the glass with PET-MAD, 6 runs (109 atoms): 2,096 to 2,521 s each on 4 vCPUs (AMD EPYC).", "r²SCAN relaxation of the glass in the DFT code, 6 runs (109 atoms): 171 to 1,187 s each on 16 vCPUs (AMD EPYC, Intel Xeon).", "levels of the glass in the DFT code, once with HSE06 and twice with dielectric-dependent PBE0, 6 runs (109 atoms): 314 to 492 s each on 16 vCPUs (AMD EPYC, Intel Xeon).", "melt and quench of the insulator on the channel with PET-MAD, 10 runs (284 atoms): 962 to 2,469 s each on 16 vCPUs (AMD EPYC).", "r²SCAN relaxation of the stack in the DFT code, 10 runs (380 atoms): 223 to 596 s each on 16 vCPUs (Intel Xeon)."]}